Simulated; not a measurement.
{"formula": "K2PuBr2Cl4", "space_group": "C2/m", "property": "magnetic ground state among collinear orders", "method": {"name": "r²SCAN+rVV10", "program": "dft", "known_error": "On compounds of Ce, Yb and the actinides in our tests, it told rightly whether a magnet has a net moment or is an antiferromagnet in 29 of 41, and gave moments to 30 of 43 that have no magnetic order."}, "notes": ["The moments are spins alone, and a site's is that within a sphere whose radius is about 0.4 of its atom's shortest bond.", "The values with spin–orbit coupling rest on a further run, with no atom moved and the spins started along c. All the others leave it out. A small change in an actinide's spin doesn't show that the coupling matters little.", "A partly filled 5f shell has several states in r²SCAN, and a calculation can end in one that is up to 0.1 eV per atom above the lowest, with another gap and another ranking of the magnetic orders.", "The moments on plutonium are the spins alone, without the orbital moment, which opposes the spin and is usually as large or larger. The real moments on plutonium, and their order, may be quite different, or they may vanish.", "r²SCAN puts the filled 5f levels of plutonium too high and the empty ones too low, so the real gap may be much wider than r²SCAN's, as it was by 1.5 to 2 eV in our tests of three dioxides."], "caution": "Some of these results are doubtful; see the notes after them.", "structure": {"cell": {"a": 13.176, "b": 7.104, "c": 7.408, "beta": 126.77}, "sites": [["K", "4i", 0.2366, 0, 0.7691], ["Pu", "2a", 0, 0, 0], ["Br", "4i", 0.2559, 0, 0.3452], ["Cl", "8j", 0.0474, 0.2494, 0.8039]], "relaxed_in": "r²SCAN+rVV10", "starting_structure": "a calculated one, made by putting other elements into a structure from the Materials Project or the Crystallography Open Database and relaxing it with the learned potential PET-OMat"}, "values": {"magnetic_order": "ferromagnetic", "kind_of_order_is_decided_in_this_method": false, "net_moment_μB_per_formula_unit": 4.0, "magnetisation_T": 0.17, "site_moments_μB": {"Pu": 3.87, "Br": -0.03}, "with_spin_orbit": {"sizes_of_spin_moments_μB": {"Pu": 3.68}, "net_spin_moment_μB_per_formula_unit": 3.86}, "without_it_on_the_same_k_points": {"sizes_of_spin_moments_μB": {"Pu": 3.87}, "net_spin_moment_μB_per_formula_unit": 4.0}, "list_of_orders": [{"order": "spins opposed in none of the Pu–Pu pairs at 7.10 Å, all at 7.24 Å and all at 7.41 Å", "energy_meV_per_magnetic_atom": -0.7}, {"order": "spins opposed in all of the Pu–Pu pairs at 7.10 Å, half at 7.24 Å and none at 7.41 Å", "energy_meV_per_magnetic_atom": 0.0}, {"order": "parallel spins", "energy_meV_per_magnetic_atom": 0}, {"order": "spins opposed in all of the Pu–Pu pairs at 7.10 Å, half at 7.24 Å and all at 7.41 Å", "energy_meV_per_magnetic_atom": 0.3}]}, "ground_state": {"method": "r²SCAN+rVV10", "program": "dft", "energy_above_hull_meV_per_atom": 9}, "notes_on_the_results": {"notes": ["By their coarse meshes of k-points, the list's energies can be several meV off.", "The magnetic order is undecided, since the lowest states are too close to rank with confidence. One of them has opposed spins and no net moment, and the values are for another. The spins lie 7.1 Å or more apart and hardly couple, so they would be paramagnetic at all but the lowest temperatures.", "This is the lowest state found from six collinear starts. The list's distances and energies, per Pu, are from rougher runs with fewer k-points, on the structure relaxed from parallel spins. With the full k-points, and relaxed only where that promised a gain, the best other state lies 0.1 meV per Pu higher. In the rougher runs, an opposed order at +0.3 meV per Pu has a gap in r²SCAN+rVV10 that is 0.16 eV wider than parallel spins'. The list leaves out further states, from +0.3 up."]}}